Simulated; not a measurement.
{"formula": "K3AgPu2O9", "space_group": "P-3m1", "property": "relaxed structure and formation energy", "method": {"name": "r²SCAN+U (U = 1 eV on Pu)", "program": "dft", "known_error": "On 18 oxides and halides of Np and Pu in our tests, each left out of the fit of its elements' energies, it missed measured formation enthalpies by 0.04 eV per atom on average, but, partly against estimated enthalpies, it put some halides 0.05 to 0.27 too low."}, "notes": ["A learned potential took the relaxation's first steps, and DFT finished it. No distortion of lower symmetry was looked for, except any that an order of spins or orbitals brings, so the crystal may be unstable against one.", "The values with spin–orbit coupling rest on a further run, with no atom moved and the spins started along c. All the others leave it out.", "The hull is built from a list of measured and predicted phases of these elements, in the same method. Most of those were relaxed by a learned potential and then loosely by DFT, which in a few left the potential's cell as it was.", "The energies of the metals with a U, and of O₂, F₂ and Cl₂, each have a shift that is fitted to measured formation enthalpies.", "The density takes Pu's mass number as 244.", "A label such as K1 counts that element's sites, in the structure's order.", "The formation energy is relative to bcc K, fcc Ag, Pu's fitted energy and O₂'s fitted energy.", "Our list of phases has no other structure of this formula, so none was compared.", "The moments on plutonium are the spins alone, without the orbital moment, which opposes the spin and is usually as large or larger. The real moments on plutonium, and their order, may be quite different, or they may vanish.", "Plutonium has no stable isotope, so this crystal is radioactive.", "The formation energy isn't corrected for spin–orbit coupling.", "In our tests on NpO₂ and PuO₂, the gap in r²SCAN+U was 0.9 to 1.4 eV too narrow (against the measured gaps in McCleskey et al., J. Appl. Phys. 113, 013515, 2013).", "With spin–orbit coupling a gap in r²SCAN+U is usually too narrow, so it needn't be nearer the real one than the gap without.", "r²SCAN+U can choose the wrong magnetic order, or give one to a crystal that really has none."], "caution": "Some of these results are doubtful; see the notes after them.", "structure": {"cell": {"a": 5.969, "c": 7.382}, "sites": [["K", "1a", 0, 0, 0], ["K", "2d", "1/3", "2/3", 0.3498], ["Ag", "1b", 0, 0, 0.5], ["Pu", "2d", "1/3", "2/3", 0.8353], ["O", "3e", 0.5, 0, 0], ["O", "6i", 0.1798, 0.8202, 0.686]], "relaxed_in": "r²SCAN+U (U = 1 eV on Pu)", "before_relaxation": {"source": "a calculated one from the Alexandria database", "space_group": "P-3m1", "cell": {"a": 6.057, "c": 7.5}, "sites": [["K", "1a", 0, 0, 0], ["K", "2d", "1/3", "2/3", 0.3508], ["Ag", "1b", 0, 0, 0.5], ["Pu", "2d", "1/3", "2/3", 0.8385], ["O", "3e", 0.5, 0, 0], ["O", "6i", 0.1812, 0.8188, 0.6896]]}}, "values": {"formation_energy_eV_per_atom": -2.062, "energy_above_hull_meV_per_atom": 74, "band_gap_eV": 1.12, "gap_is_direct": false, "least_direct_gap_eV": 1.17, "density_g_per_cm3": 6.25, "volume_Å3_per_atom": 15.18, "magnetic_order": "antiferromagnetic", "kind_of_order_is_decided_in_this_method": true, "net_moment_μB_per_formula_unit": 0.0, "band_gap_with_spin_orbit_eV": 0.87, "dimensions_of_bonding": 3, "is_polar": false, "nearest_neighbours_Å": {"Pu–O": 1.93, "Ag–O": 2.31, "K–O": 2.95}, "neighbours": {"K1": "12 O (6 at 2.97 and 6 at 2.98 Å) [KO₁₂ cuboctahedron]", "K2": "12 O (3 at 2.95, 6 at 3.00 and 3 at 3.10 Å) [KO₁₂ cuboctahedron]", "Ag": "6 O at 2.31 Å [AgO₆ octahedron]", "Pu": "6 O (3 at 1.93 and 3 at 2.11 Å) [PuO₆ octahedron]", "O1": "2 Pu at 2.11 Å (180° apart) and 4 K (2 at 2.98 and 2 at 3.10 Å)", "O2": "1 Pu at 1.93 Å, 1 Ag at 2.31 Å and 4 K (1 at 2.95, 1 at 2.97 and 2 at 3.00 Å)"}, "shortest_distances_of_other_pairs_Å": {"K–Pu": 3.58, "K–Ag": 3.62}, "lowest_mixture_of_other_formulas": [{"formula": "K2Pu2O7", "space_group": "P-1", "share_of_atoms": 0.57, "formation_energy_eV_per_atom": -2.598, "structure_is_by_analogy": true}, {"formula": "K2PuO4", "space_group": "I4/mmm", "share_of_atoms": 0.207, "formation_energy_eV_per_atom": -2.456, "structure_is_from": "the Materials Project"}, {"formula": "KAg3O4", "space_group": "Pmmm", "share_of_atoms": 0.178, "formation_energy_eV_per_atom": -0.55, "structure_is_from": "our own calculations"}, {"formula": "KO2", "space_group": "Immm", "share_of_atoms": 0.044, "formation_energy_eV_per_atom": -1.043, "structure_is_by_analogy": true}], "energy_above_that_mixture_meV_per_atom": 74}, "notes_on_the_results": {"notes": ["Through its 6 O, Ag shares corners with 6 Pu. Through its 6 O, Pu shares corners with 3 Ag and 3 Pu (Pu–O–Pu 180°). That count leaves out K.", "Occupations of the f shells' natural orbitals, out of 1 for each spin, with U = 1 eV on Pu: Pu, majority 0.99, 0.55, 0.53 × 2, 0.26, 0.23 × 2 and minority 0.33, 0.31 × 2, 0.21, 0.19 × 2, 0.00. These 5f orbitals are found without spin–orbit coupling, which would mix them, so the real states are combinations of them.", "The electrons with a U may settle in several states, and this is the lowest that a search found in this cell.", "The band gap is indirect, from M to A. The least direct gap lies at A."]}, "run_times": {"relaxation_and_ground_state": ["The learned potential PET-OMat, first guess at the structure, which DFT may not use (15 atoms): 7 s on 4 vCPUs (Intel Xeon).", "r²SCAN+U single point, 16 runs: from 17 s (15 atoms, 72 k-points, light settings) to 1.7 min (15 atoms, 48 k-points, spin-polarised) on 4 vCPUs (Intel Xeon), summing to 12 min.", "r²SCAN+U single point, 9 runs (spin-polarised): from 8 s to 81 s (both of those: 15 atoms, 240 k-points) on 16 vCPUs, summing to 4.3 min.", "r²SCAN+U search for the lowest filling of the orbitals, 4 runs (15 atoms, spin-polarised, light settings): from 32 s (18 k-points) to 5.0 min (16 k-points) on 4 vCPUs (Intel Xeon), summing to 12 min.", "r²SCAN+U relaxation, 6 runs (15 atoms, spin-polarised): from 22 s (48 k-points, 5 steps) to 5.9 min (240 k-points, 14 steps) on 16 vCPUs, summing to 13 min.", "r²SCAN+U single point with band energies, 2 runs (15 atoms, 240 k-points, spin-polarised): 19 s (bands at 39 k-points) and 37 s (bands at 9 k-points) on 16 vCPUs.", "r²SCAN+U single point with band energies (15 atoms, 36 k-points, bands at 9 k-points, spin-polarised): 51 s on 4 vCPUs (Intel Xeon).", "r²SCAN+U+SOC single point with band energies, 2 runs (15 atoms, 36 k-points): 54 s (bands at 9 k-points) and 2.3 min (with a search for the band edges over many further k-points) on 16 vCPUs.", "Together these used 7.5 vCPU-hours."]}}